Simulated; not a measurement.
{"formula": "La3IrIn3Ge2", "space_group": "P-62m", "property": "electric field gradients and quadrupole couplings", "method": {"name": "r²SCAN", "program": "dft", "known_error": "These runs use's own PAW data, which differ from the ground state's."}, "notes": ["The gradients are for atoms at rest. Vzz is the tensor's principal value of largest size. A coupling is the size of eQVzz/h, for the isotope's tabulated quadrupole moment Q (Stone, IAEA, INDC(NDS)-0833, 2021).", "Spin–orbit coupling is left out, which can move the gradients at and beside Ir and In. In our tests it moved some heavy elements' by next to nothing, and Bi's in Bi₂Se₃ by over half."], "caution": "Some of these results are doubtful; see the notes after them.", "structure": {"cell": {"a": 7.542, "c": 4.496}, "sites": [["La", "3f", 0.4039, 0, 0], ["Ir", "1a", 0, 0, 0], ["In", "3g", 0.7649, 0, 0.5], ["Ge", "2d", "1/3", "2/3", 0.5]], "relaxed_in": "r²SCAN", "starting_structure": "a calculated one from the Alexandria database"}, "values": {"sites": {"La": {"Vzz_1e21_V_per_m2": -2.72, "asymmetry": 0.92, "isotope": "139La", "quadrupole_coupling_size_MHz": 13.6, "highest_NQR_line_MHz": 2.64}, "Ir": {"Vzz_1e21_V_per_m2": 7.08, "asymmetry": 0.0, "Vzz_axis": "along c", "isotope": "191Ir", "quadrupole_coupling_size_MHz": 140, "highest_NQR_line_MHz": 69.9}, "In": {"Vzz_1e21_V_per_m2": -16.1, "asymmetry": 0.25, "isotope": "115In", "quadrupole_coupling_size_MHz": 300, "highest_NQR_line_MHz": 49.8}, "Ge": {"Vzz_1e21_V_per_m2": -13.1, "asymmetry": 0.0, "isotope": "73Ge", "quadrupole_coupling_size_MHz": 62.2, "highest_NQR_line_MHz": 10.4}}}, "ground_state": {"method": "r²SCAN", "program": "dft", "energy_above_hull_meV_per_atom": 0, "magnetic_order": "none"}, "notes_on_the_results": {"notes": ["By Löwdin's projections in the DFT code, Ir's d orbitals hold 8.04 electrons, and dxy + dx²−y² − (dxz + dyz)/2 − dz² is +0.15, with z along the axis of Vzz. These counts move charge from anions to cations, so they compare only between sites with like neighbours, and to about 0.03 electron. A positive imbalance makes Vzz more positive, but uneven p orbitals, which aren't counted, often outweigh it.", "The gradient at Ir is less sure than the known error says.", "At La, In and Ge, a coarser mesh of k-points may change the gradient by up to a quarter, or by 0.04 × 10²¹ V/m² where it is small.", "Where the asymmetry is near 1, Vzz's sign and axis say little."]}, "run_times": {"this_property": ["r²SCAN single point with electric field gradients (9 atoms, 2,178 k-points): 1.7 min on 4 vCPUs (Intel Xeon).", "r²SCAN single point with electric field gradients on a coarser k-mesh as a check (9 atoms, 1,134 k-points): 41 s on 4 vCPUs (Intel Xeon).", "r²SCAN single point (9 atoms, 539 k-points): 41 s on 4 vCPUs (AMD EPYC).", "Together these used 12 vCPU-minutes."]}}